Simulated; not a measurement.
{"material": "amorphous Si₆₆Zr₁₉Mg₁₅ oxynitride with 35% N", "nominal_atomic_percent": {"Mg": 5.83, "N": 21.4, "O": 39.75, "Si": 25.64, "Zr": 7.38}, "how_its_cells_were_made": "The learned potential PET-MAD-S 1.6 cooled 6 melts of about 103 atoms (starting temperature 3700 to 4200 K) at 82 to 92 K/ps, with its pressure corrected to DFT's, to 45% of their starting temperature, and then to 300 K in a few ps. VASP, in r²SCAN+rVV10 without spin, then relaxed each glass's atoms and volume at 0 K. Springs kept the hot anions from pairing. So fast a quench leaves more disorder than a real glass has, and the composition may really crystallise or unmix.", "cell": "Number 4 of 6. One cell's values scatter about the glass's.", "atoms_in_the_cell": {"Mg": 6, "N": 22, "O": 41, "Si": 27, "Zr": 7}, "structure": {"method": "A learned potential's quench, last relaxed in r²SCAN+rVV10 by our DFT code.", "cubic_cell_side_angstrom": 10.869, "positions_angstrom": {"Mg": [[5.78, 2.67, 1.13], [6.83, 5.09, 8.98], [3.33, 3.0, 5.09], [9.73, 2.04, 1.68], [6.16, 3.93, 4.54], [1.27, 6.21, 4.47]], "N": [[0.27, 7.6, 6.01], [5.41, 2.36, 5.72], [5.52, 4.68, 10.83], [9.25, 10.27, 9.38], [10.72, 1.93, 3.38], [6.7, 10.78, 4.36], [7.92, 5.0, 4.36], [4.2, 8.58, 8.53], [2.96, 7.12, 5.65], [3.43, 2.67, 10.08], [1.35, 2.58, 8.36], [3.72, 9.92, 0.13], [6.18, 0.26, 1.36], [0.96, 10.35, 2.06], [4.56, 6.14, 2.26], [5.4, 10.45, 6.88], [1.82, 7.1, 8.01], [7.21, 4.17, 6.83], [1.29, 0.57, 9.79], [3.32, 5.48, 9.33], [7.43, 8.97, 2.82], [9.79, 2.09, 10.43]], "O": [[1.39, 1.99, 1.23], [5.97, 8.02, 4.94], [4.1, 10.08, 2.76], [6.5, 1.81, 8.16], [7.11, 6.5, 1.39], [3.99, 1.5, 1.4], [2.56, 7.75, 10.57], [9.55, 3.13, 5.56], [8.96, 3.86, 1.35], [3.53, 0.61, 8.22], [7.33, 2.43, 10.84], [1.26, 7.56, 3.02], [8.99, 5.85, 6.56], [5.11, 3.95, 8.27], [6.48, 10.56, 9.52], [8.32, 8.71, 0.33], [0.56, 5.87, 9.81], [2.45, 1.29, 3.5], [3.11, 4.81, 3.98], [10.32, 9.33, 4.07], [1.31, 2.85, 5.53], [5.26, 5.6, 5.42], [6.0, 6.52, 7.81], [10.86, 4.65, 3.9], [8.56, 4.59, 9.59], [9.14, 7.57, 8.8], [0.02, 8.54, 10.56], [2.99, 3.98, 1.46], [8.34, 8.42, 5.47], [10.2, 9.92, 6.69], [3.98, 0.39, 5.08], [2.03, 9.64, 4.32], [5.22, 7.51, 10.86], [2.96, 4.21, 6.75], [10.03, 1.36, 7.85], [0.33, 4.71, 7.03], [2.47, 9.55, 6.83], [9.34, 7.12, 2.31], [7.88, 10.8, 7.15], [5.19, 3.53, 2.87], [8.55, 0.5, 1.94]], "Si": [[4.09, 8.47, 10.17], [1.85, 8.04, 6.6], [2.02, 6.51, 9.59], [2.53, 1.54, 9.06], [6.04, 3.01, 7.19], [10.85, 3.08, 4.56], [1.09, 1.12, 2.61], [9.42, 8.69, 9.93], [4.53, 10.77, 1.3], [3.96, 4.6, 2.6], [5.52, 0.62, 5.5], [5.55, 6.17, 0.85], [8.68, 3.38, 10.59], [8.03, 7.85, 1.69], [0.05, 1.67, 9.19], [3.86, 9.95, 7.63], [1.47, 3.61, 7.05], [0.87, 9.09, 3.27], [2.85, 2.52, 0.8], [7.14, 9.09, 4.49], [4.27, 4.17, 9.74], [10.02, 8.79, 5.56], [9.37, 10.77, 7.77], [7.2, 10.7, 2.62], [6.52, 0.17, 8.0], [3.12, 10.71, 3.88], [8.58, 4.38, 5.87]], "Zr": [[7.92, 0.42, 10.72], [4.34, 6.91, 4.22], [1.53, 9.75, 0.11], [3.88, 6.08, 7.4], [7.03, 6.51, 6.19], [9.19, 5.24, 2.81], [10.6, 6.36, 7.97]]}}, "density": {"method": "The volume that VASP's r²SCAN+rVV10 gave after the learned potential's quench.", "known_error": "It was 4% from the measured density (root mean square) in 45 oxide glasses and dense films.", "g_per_cm3": 3.24}, "thermal_conductivity": {"method": "Calculated by the harmonic theory of Allen and Feldman, in r²SCAN+rVV10 without spin, by our plane-wave PAW DFT code. That relaxed the cell's atoms again at its volume, to 0.003 eV/Å, and found its force constants by perturbation theory, at 500 eV and Γ. They were interpolated to 4×4×4 wavevectors, with the long-ranged forces of the Born charges. A mode's diffusivity sums its couplings to the others by the heat flux, and we gave that sum's delta function a Gaussian's standard deviation of 1.4 meV, which is four spacings of the lower half of the modes. The modes have Bose–Einstein statistics, and the structure is frozen at every temperature. Anharmonicity, the long free paths of sound waves, any electrons' heat and a film's interfaces are left out.", "known_error": "It usually reads low, and it failed its check on films. For about 55 bulk oxide glasses at room temperature, it gave a median 0.8 of the measured value, and 0.65 to 1.1 for eight in ten. About a quarter of those were measured as diffusivities, which we multiplied by our own heat capacities. For 19 oxide and nitride films the median was 0.8 too, but that range was 0.5 to 1.6, and it predicted the changes between one laboratory's films no better than assuming none. In–Zn and In–Ga–Zn oxides read 0.45 to 0.75, and no oxide of Hf or Zr could be checked. Other temperatures are nearly unchecked, and the cold values can be much lower still, as Si₃N₄'s was at 100 K.", "at_300_k_w_per_m_k": 0.94, "along_x_y_and_z_at_300_k_w_per_m_k": [0.971, 0.889, 0.961], "by_temperature_w_per_m_k": {"100 K": 0.423, "150 K": 0.617, "200 K": 0.758, "250 K": 0.862, "300 K": 0.94, "400 K": 1.05, "500 K": 1.11, "600 K": 1.15}}, "dielectric_response": {"method": "Perturbation theory in r²SCAN+rVV10 by our DFT code, on a shifted 2×2×2 mesh, with the ions' part from the harmonic modes at Γ. One soft mode can dominate that part in a cell.", "known_error": "These weren't themselves checked against measurements. In 356 oxide cells both constants were a median 2% above those of a method in VASP, whose static constant erred by about 25% against measured oxides. That one was 1.6 to 1.8 times too high for five of nine films with much La or Zr, and only 0.4 to 0.6 of the four highest measured constants, those of Nb₂O₅, SrTa₂O₆, LaLuO₃ and a bismuth borate.", "electronic_dielectric_constant": 3.37, "static_dielectric_constant": 9.23, "mean_born_charges_e": {"Mg": 2.06, "N": -2.32, "O": -1.94, "Si": 3.26, "Zr": 4.31}}, "run_times": ["r²SCAN+rVV10 relaxation, perturbation theory with a field and Allen–Feldman sums in our DFT code (103 atoms): 526 s on 16 vCPUs (AMD EPYC)."]}